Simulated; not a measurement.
{"formula": "Y8Rh5C12", "space_group": "C2/m", "property": "electric field gradients and quadrupole couplings", "method": {"name": "r²SCAN", "program": "dft", "known_error": "In our tests on 74 crystals, 83 quadrupole couplings of various elements lay typically 10% from the measured ones, and within 25% four times in five, though small ones can be far off."}, "notes": ["The gradients are for atoms at rest. Vzz is the tensor's principal value of largest size. A site's number counts its element's sites in the structure's order."], "structure": {"cell": {"a": 27.878, "b": 3.559, "c": 7.392, "beta": 93.52}, "sites": [["Y", "4i", 0.2937, 0, 0.8809], ["Y", "4i", 0.3004, 0, 0.391], ["Y", "4i", 0.4122, 0, 0.1713], ["Y", "4i", 0.4536, 0, 0.7057], ["Rh", "2a", 0, 0, 0], ["Rh", "4i", 0.1091, 0, 0.4876], ["Rh", "4i", 0.117, 0, 0.1262], ["C", "4i", 0.0231, 0, 0.7557], ["C", "4i", 0.0482, 0, 0.6143], ["C", "4i", 0.1591, 0, 0.8833], ["C", "4i", 0.168, 0, 0.3466], ["C", "4i", 0.2069, 0, 0.8704], ["C", "4i", 0.2158, 0, 0.3673]], "relaxed_in": "r²SCAN", "starting_structure": "a calculated one from the Materials Project"}, "values": {"sites": {"Y1": {"Vzz_1e21_V_per_m2": -3.32, "asymmetry": 0.47}, "Y2": {"Vzz_1e21_V_per_m2": -6.24, "asymmetry": 0.08}, "Y3": {"Vzz_1e21_V_per_m2": 4.06, "asymmetry": 0.25}, "Y4": {"Vzz_1e21_V_per_m2": 8.94, "asymmetry": 0.14}, "Rh1": {"Vzz_1e21_V_per_m2": -13.5, "asymmetry": 0.3}, "Rh2": {"Vzz_1e21_V_per_m2": -22.1, "asymmetry": 0.28}, "Rh3": {"Vzz_1e21_V_per_m2": 11.7, "asymmetry": 0.31}, "C1": {"Vzz_1e21_V_per_m2": -3.67, "asymmetry": 0.0, "Vzz_axis": "towards a neighbouring C"}, "C2": {"Vzz_1e21_V_per_m2": -4.15, "asymmetry": 0.16, "Vzz_axis": "towards a neighbouring C"}, "C3": {"Vzz_1e21_V_per_m2": -4.4, "asymmetry": 0.04, "Vzz_axis": "along a (towards a neighbouring C)"}, "C4": {"Vzz_1e21_V_per_m2": -4.39, "asymmetry": 0.55, "Vzz_axis": "along a (towards a neighbouring C)"}, "C5": {"Vzz_1e21_V_per_m2": -3.62, "asymmetry": 0.62, "Vzz_axis": "towards a neighbouring C"}, "C6": {"Vzz_1e21_V_per_m2": -3.43, "asymmetry": 0.39, "Vzz_axis": "along a (towards a neighbouring C)"}}}, "ground_state": {"method": "r²SCAN", "program": "dft", "energy_above_hull_meV_per_atom": 0, "magnetic_order": "none"}, "notes_on_the_results": {"notes": ["By Löwdin's projections, C2's p orbital along the axis of Vzz holds 1.21 electrons, and the two across it 1.01 each on average; C3's p orbital along the axis of Vzz holds 1.20 electrons, and the two across it 1.01 each on average; C4's p orbital along the axis of Vzz holds 1.19 electrons, and the two across it 1.00 each on average. These counts move charge from anions to cations, so they compare only between sites with like neighbours, and to about 0.03 electron. In our tests an imbalance of under 0.2 electron followed the gradient poorly.", "At Y1, Y2, Y3, Y4, Rh1, Rh2 and Rh3, a coarser mesh of k-points may change the gradient by up to a quarter, or by 0.04 × 10²¹ V/m² where it is small."]}, "run_times": {"this_property": ["r²SCAN single point with electric field gradients, 2 runs (25 atoms): 11 s (144 k-points) and 23 s (320 k-points) on 16 vCPUs (AMD EPYC).", "r²SCAN single point (25 atoms, 315 k-points): 33 s on 16 vCPUs (AMD EPYC).", "Together these used 18 vCPU-minutes."]}}